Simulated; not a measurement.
{"formula": "BaSrPI", "space_group": "R3m", "property": "spin–orbit splittings at the band edges", "method": {"name": "r²SCAN with spin–orbit coupling", "program": "dft", "known_error": "In our tests on 11 semiconductors with no atom heavier than tellurium, r²SCAN's split-off energies were typically 5% under the measured ones (in Carrier and Wei, arXiv:cond-mat/0403409), while its gaps are usually too narrow, and its spin splittings have had only one test against measurement (Sakano et al., arXiv:1205.3005)."}, "notes": ["The bands, and so the gap, were made self-consistent with spin–orbit coupling, with no atom moved.", "Coordinates of k are in the reciprocal axes of the conventional cell.", "The remaining notes are on the crystal's structure and ground state.", "The gap in r²SCAN+rVV10 is typically 20 to 30% too narrow, by our tests."], "structure": {"cell": {"a": 4.612, "c": 24.058}, "sites": [["Ba", "3a", 0, 0, 0], ["Sr", "3a", 0, 0, 0.4655], ["P", "3a", 0, 0, 0.7367], ["I", "3a", 0, 0, 0.2278]], "relaxed_in": "r²SCAN+rVV10", "starting_structure": "a calculated one from the Open Quantum Materials Database"}, "values": {"r²SCAN_gap_without_the_coupling_eV": 1.72, "r²SCAN_gap_with_the_coupling_eV": 1.7, "valence_top_at": "Γ", "conduction_bottom_at": "zone-boundary point k = (0, 0.5, 1)", "valence_spin_splitting_meV": 0, "valence_spin_splitting_coefficient_α_eV_Å": "under 0.05", "conduction_spin_splitting_meV": 0, "conduction_spin_splitting_coefficient_α_eV_Å": "under 0.05"}, "ground_state": {"method": "r²SCAN+rVV10", "program": "dft", "energy_above_hull_meV_per_atom": 6, "magnetic_order": "none"}, "notes_on_the_results": {"notes": ["Without the coupling, neither edge is a threefold level that lies clear of the other bands, so no split-off energy is given.", "Spins at the valence edge: the band's two branches lie within 1 meV of each other. Near Γ they have no splitting that is linear in k, or one with a coefficient under 0.05 eV Å.", "Spins at the conduction edge: the band's two branches lie within 1 meV of each other. Near the zone-boundary point k = (0, 0.5, 1) they have no splitting that is linear in k, or one with a coefficient under 0.05 eV Å. The fit gives about 0.037, which is too small to be resolved here."]}, "run_times": {"this_property": ["r²SCAN single point, 2 runs (4 atoms): 7 s (64 k-points) and 7 s (256 k-points) on 4 vCPUs.", "r²SCAN single point with band energies, 2 runs (4 atoms, 64 k-points): 5 s (bands at 10 k-points) and 7 s (bands at 48 k-points) on 4 vCPUs (AMD EPYC).", "r²SCAN+SOC single point with band energies (4 atoms, 64 k-points, with a search for the band edges over many further k-points): 16 s on 16 vCPUs (Intel Xeon).", "Together these used 6.0 vCPU-minutes."]}}